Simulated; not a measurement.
{"series": "Crystals of M2(C6H9F3NO)2(Me)4 (C6H9F3NO is CC(C)(C)N=C([O-])C(F)(F)F; Me is [CH3-])", "what_changes": "the metal M, or the crystal's form", "about": "These values are gathered from the members' own records, and the series may have further members that aren't given here. A pair of members is compared in the methods that have both. The methods disagree on it if two put it in opposite orders, each by more than any stated margin, and it's otherwise too close to tell if one is within that margin. Signs are counted likewise. A percentage is null where the mean size is within the margin. Agreement between methods doesn't show that they're right.", "quantities": [{"quantity": "the static energy of sublimation, in kJ/mol", "methods_and_checks": ["Plane-wave PAW DFT in VASP 6.6.1, at 520 eV, without spin–orbit coupling. rev-vdW-DF2 relaxed the crystal, with its cell and in its starting symmetry unless a mode at Γ proved clearly unstable, and the free molecule. r²SCAN-D4, r²SCAN+rVV10 and, in all but the dearest crystals, PBE0-D4 are single points on those structures. The compound is taken to stay this crystal and to evaporate whole: melting, other crystal forms, the loss of a ligand and decomposition weren't calculated, so a value doesn't show that it can be sublimed. In a check against measurements, rev-vdW-DF2 met our marks for enthalpies and temperatures, but missed our mark for changes between like compounds. They're mostly halides, carbonyls, cyclopentadienyls and β-diketonates, with no amide or alkoxide. Some vibrations, single points and gases' shapes were redone after its first scores. On 69 measured crystals the enthalpy's mean error was 13% in rev-vdW-DF2, 13% in r²SCAN-D4, 19% in r²SCAN+rVV10 and 11% in PBE0-D4, with biases of +8%, +3%, +17% and +3%. Part of that is the measurements', as two of one compound differ by 13% on average, in the 39 that have several. In rev-vdW-DF2 the change between 92 like pairs was off by 14 kJ/mol (81% of its mean size), with the right sign in 40 of the 53 changes of 10 kJ/mol or more. On 29, the kelvins at which a measured pressure is reached were off by 8%, 12%, 8% and 12%, in that order of methods, and the pressures by a mean 1.0, 1.6, 1.0 and 1.7 powers of ten. For the 16 metal-organics, hypothetical packings included, log10 of the calculated pressure over the measured one averaged +1.2, +1.9, +0.1 and +2.4, and 9 M(acac)3's entropies of sublimation were 12 to 20% too high, which r²SCAN+rVV10's high enthalpies offset. Hypothetical packings were off by 24% in 25 enthalpies and 15% in 6 temperatures, in rev-vdW-DF2. The worst temperature, ZrBr4's, was off by -44%."], "members": [{"member": "Al2(C6H9F3NO)2(Me)4 in P2_1/c, COD 4327515", "rev-vdW-DF2": 127.7, "r²SCAN-D4": 111.1, "r²SCAN+rVV10": 134.5, "PBE0-D4": 101.6}, {"member": "Ga2(C6H9F3NO)2(Me)4 in P2_1/c, hypothetical, packed as its analogue in COD 4327515", "rev-vdW-DF2": 123.6, "r²SCAN-D4": 111.5, "r²SCAN+rVV10": 131.6, "PBE0-D4": 106.4}, {"member": "In2(C6H9F3NO)2(Me)4 in P2_1/c, hypothetical, packed as its analogue in COD 4327515", "rev-vdW-DF2": 126.2, "r²SCAN-D4": 112.2, "r²SCAN+rVV10": 135.4, "PBE0-D4": 106.6}], "agreement": {"margin": 2.0, "all methods": {"on_each_member's_sign": {"agree": 3, "disagree": 0}, "on_each_pair's_order": {"agree": 0, "disagree": 1, "too_close_to_tell": 2}}, "r²SCAN-D4 against rev-vdW-DF2": {"on_each_member's_sign": {"agree": 3, "disagree": 0}, "on_each_pair's_order": {"agree": 0, "disagree": 0, "too_close_to_tell": 3}, "mean_difference": -14.2, "mean_absolute_difference_as_percent_of_the_mean_size": 11.3, "mean_absolute_difference_in_changes_between_members_as_percent_of_their_mean_size": 109.8}, "r²SCAN+rVV10 against rev-vdW-DF2": {"on_each_member's_sign": {"agree": 3, "disagree": 0}, "on_each_pair's_order": {"agree": 2, "disagree": 0, "too_close_to_tell": 1}, "mean_difference": 8.0, "mean_absolute_difference_as_percent_of_the_mean_size": 6.4, "mean_absolute_difference_in_changes_between_members_as_percent_of_their_mean_size": 58.5}, "PBE0-D4 against rev-vdW-DF2": {"on_each_member's_sign": {"agree": 3, "disagree": 0}, "on_each_pair's_order": {"agree": 0, "disagree": 1, "too_close_to_tell": 2}, "mean_difference": -21.0, "mean_absolute_difference_as_percent_of_the_mean_size": 16.7, "mean_absolute_difference_in_changes_between_members_as_percent_of_their_mean_size": 217.1}}}]}